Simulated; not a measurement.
{"series": "Zn on Ga's site in different crystals", "what_changes": "the host, in order of its band gap", "about": "These values are gathered from the members' own records, and the series may have further members that aren't given here. A pair of members is compared in the methods that have both. The methods disagree on it if two put it in opposite orders, each by more than any stated margin, and it's otherwise too close to tell if one is within that margin. Signs are counted likewise. A percentage is null where the mean size is within the margin. Agreement between methods doesn't show that they're right.", "quantities": [{"quantity": "the donor level, at which it stops being positive, in eV below the conduction-band bottom", "methods_and_checks": ["Each member is one guest atom in a supercell at one k-point, corrected for the cell's size, and usually by a larger cell in r²SCAN, which in narrow gaps has four. With VASP its structures were searched for in PBEsol and relaxed in r²SCAN, with rVV10 where that is named. The hybrids HSE06 and DD-RSH-CAM, in our DFT code, start mainly from those and from each other's, and r²SCAN's levels are set against HSE06's band edges, so the three aren't independent. Spin–orbit coupling is left out. Where an element has several sites, members may be on different ones. A value that isn't settled is left out, and the members' own records have further doubts. On 104 measured levels r²SCAN was 14% of the gap off on average, which passed our mark. It missed on 3d metals on a site and in Ge. On 105 measured levels HSE06 was 13% of the gap off on average, which passed our mark. It missed on 3d metals on a site, on interstitials and in Ge. On 98 measured levels DD-RSH-CAM was 16% of the gap off on average, which passed our mark. It missed on 3d metals on a site, on interstitials, in Ge, on single acceptors, on interstitial hydrogen and on 3d metals. The tests of the method as it's run here weren't blind: the calculation, and our rules for which values count, were refined after results on those cases had been seen, though nothing was fitted to them. In earlier blind tests against measurement, all three passed our mark on hydrogen and missed it on single donors, and r²SCAN passed it on 3d metals and missed it on single acceptors. A level in the gap is never negative, so the tally of signs says nothing here."], "members": [{"member": "GaSb (F-43m)", "note": "None was found in each method."}, {"member": "GaAlSb2 (P-4m2)", "note": "None was found in each method."}, {"member": "GaAs (F-43m)", "note": "None was found in each method."}, {"member": "Ga7AlAs8 (F-43m)", "note": "None was found in each method."}, {"member": "Ga3AlAs4 (P-43m)", "note": "None was found in each method."}, {"member": "GaAlAs2 (P-4m2)", "note": "None was found in each method."}, {"member": "GaP (F-43m)", "note": "None was found in each method."}, {"member": "Ga3AlP4 (P-43m)", "note": "None was found in each method."}, {"member": "GaAl3P4 (P-43m)", "note": "None is counted, though there may be one, in each method. It has no larger supercell."}, {"member": "GaN (P6_3mc)", "note": "None is counted, though there may be one, in r²SCAN and HSE06. In DD-RSH-CAM a state came from a start with a further trapped hole, which r²SCAN wasn't given.", "DD-RSH-CAM": 3.46}, {"member": "Ga2O3 (C2/m)", "note": "None is counted, though there may be one, in r²SCAN.", "HSE06": 3.49, "DD-RSH-CAM": 3.8}, {"member": "Ga2O3 (R-3c)", "note": "It is (+1/−1) in DD-RSH-CAM. It isn't settled in r²SCAN.", "HSE06": 4.07, "DD-RSH-CAM": 4.19}, {"member": "GaAl7N8 (Cm)", "note": "None is counted, though there may be one, in r²SCAN.", "HSE06": 5.07, "DD-RSH-CAM": 5.36}], "agreement": {"margin": 0.05, "HSE06 against DD-RSH-CAM": {"on_each_member's_sign": {"agree": 3, "disagree": 0}, "on_each_pair's_order": {"agree": 3, "disagree": 0}, "mean_difference": -0.24, "mean_absolute_difference_as_percent_of_the_mean_size": 5.4, "mean_absolute_difference_in_changes_between_members_as_percent_of_their_mean_size": 12.2}}}, {"quantity": "the acceptor level, at which it turns negative, in eV above the valence-band top", "methods_and_checks": ["Each member is one guest atom in a supercell at one k-point, corrected for the cell's size, and usually by a larger cell in r²SCAN, which in narrow gaps has four. With VASP its structures were searched for in PBEsol and relaxed in r²SCAN, with rVV10 where that is named. The hybrids HSE06 and DD-RSH-CAM, in our DFT code, start mainly from those and from each other's, and r²SCAN's levels are set against HSE06's band edges, so the three aren't independent. Spin–orbit coupling is left out. Where an element has several sites, members may be on different ones. A value that isn't settled is left out, and the members' own records have further doubts. On 104 measured levels r²SCAN was 14% of the gap off on average, which passed our mark. It missed on 3d metals on a site and in Ge. On 105 measured levels HSE06 was 13% of the gap off on average, which passed our mark. It missed on 3d metals on a site, on interstitials and in Ge. On 98 measured levels DD-RSH-CAM was 16% of the gap off on average, which passed our mark. It missed on 3d metals on a site, on interstitials, in Ge, on single acceptors, on interstitial hydrogen and on 3d metals. The tests of the method as it's run here weren't blind: the calculation, and our rules for which values count, were refined after results on those cases had been seen, though nothing was fitted to them. In earlier blind tests against measurement, all three passed our mark on hydrogen and missed it on single donors, and r²SCAN passed it on 3d metals and missed it on single acceptors. A level in the gap is never negative, so the tally of signs says nothing here."], "members": [{"member": "GaSb (F-43m)", "note": "A hydrogen-like model gives it in each method.", "r²SCAN+rVV10": 0.02, "HSE06": 0.02, "DD-RSH-CAM": 0.02}, {"member": "GaAlSb2 (P-4m2)", "note": "A hydrogen-like model gives it in each method.", "r²SCAN+rVV10": 0.02, "HSE06": 0.02, "DD-RSH-CAM": 0.02}, {"member": "GaAs (F-43m)", "note": "A hydrogen-like model gives it in each method.", "r²SCAN": 0.03, "HSE06": 0.03, "DD-RSH-CAM": 0.03}, {"member": "Ga7AlAs8 (F-43m)", "note": "A hydrogen-like model gives it in each method.", "r²SCAN": 0.04, "HSE06": 0.04, "DD-RSH-CAM": 0.04}, {"member": "Ga3AlAs4 (P-43m)", "note": "A hydrogen-like model gives it in each method.", "r²SCAN": 0.04, "HSE06": 0.04, "DD-RSH-CAM": 0.04}, {"member": "GaAlAs2 (P-4m2)", "note": "A hydrogen-like model gives it in r²SCAN. A spread carrier makes it less sure in HSE06 and DD-RSH-CAM.", "r²SCAN": 0.04, "HSE06": 0.21, "DD-RSH-CAM": 0.29}, {"member": "GaP (F-43m)", "note": "A hydrogen-like model gives it in each method.", "r²SCAN": 0.06, "HSE06": 0.06, "DD-RSH-CAM": 0.06}, {"member": "Ga3AlP4 (P-43m)", "note": "A hydrogen-like model gives it in each method.", "r²SCAN": 0.08, "HSE06": 0.08, "DD-RSH-CAM": 0.08}, {"member": "GaAl3P4 (P-43m)", "note": "A hydrogen-like model gives it in HSE06. It isn't settled in r²SCAN. It has no larger supercell.", "HSE06": 0.12, "DD-RSH-CAM": 0.15}, {"member": "GaN (P6_3mc)", "note": "It rests on a trapped carrier's orbital in r²SCAN. In DD-RSH-CAM a state came from a start with a further trapped hole, which r²SCAN wasn't given.", "r²SCAN": 0.57, "HSE06": 0.3, "DD-RSH-CAM": 0.68}, {"member": "Ga2O3 (C2/m)", "note": "It rests on a trapped carrier's orbital in r²SCAN.", "r²SCAN": 1.47, "HSE06": 0.97, "DD-RSH-CAM": 2.23}, {"member": "Ga2O3 (R-3c)", "note": "It is (+1/−1) in DD-RSH-CAM. It rests on a trapped carrier's orbital in r²SCAN.", "r²SCAN": 1.43, "HSE06": 0.72, "DD-RSH-CAM": 1.71}, {"member": "GaAl7N8 (Cm)", "note": "It rests on a trapped carrier's orbital in r²SCAN.", "r²SCAN": 1.25, "HSE06": 0.86, "DD-RSH-CAM": 1.45}], "agreement": {"margin": 0.05, "all methods": {"on_each_member's_sign": {"agree": 7, "disagree": 0, "too_close_to_tell": 6}, "on_each_pair's_order": {"agree": 51, "disagree": 1, "too_close_to_tell": 26}}, "DD-RSH-CAM against HSE06": {"on_each_member's_sign": {"agree": 8, "disagree": 0, "too_close_to_tell": 5}, "on_each_pair's_order": {"agree": 57, "disagree": 1, "too_close_to_tell": 20}, "mean_difference": 0.256, "mean_absolute_difference_as_percent_of_the_mean_size": 96.0, "mean_absolute_difference_in_changes_between_members_as_percent_of_their_mean_size": 117.1}, "r²SCAN against HSE06": {"on_each_member's_sign": {"agree": 6, "disagree": 0, "too_close_to_tell": 4}, "on_each_pair's_order": {"agree": 28, "disagree": 1, "too_close_to_tell": 16}, "mean_difference": 0.17, "mean_absolute_difference_as_percent_of_the_mean_size": 61.6, "mean_absolute_difference_in_changes_between_members_as_percent_of_their_mean_size": 76.9}, "r²SCAN+rVV10 against HSE06": {"on_each_member's_sign": {"agree": 0, "disagree": 0, "too_close_to_tell": 2}, "on_each_pair's_order": {"agree": 0, "disagree": 0, "too_close_to_tell": 1}, "mean_difference": 0.0, "mean_absolute_difference_as_percent_of_the_mean_size": null, "mean_absolute_difference_in_changes_between_members_as_percent_of_their_mean_size": null}}}, {"quantity": "formation energy from the elements at 0 K, with the Fermi level in mid-gap, in eV", "methods_and_checks": ["The guest comes from its element at 0 K, and any atom that it replaces returns to its own, so no compound limits their chemical potentials. The Fermi level is in the middle of HSE06's gap, and each method has its own lowest charge there. The elements have r²SCAN's structures and magnetic orders in each method, but for weak moments and moves worth under 0.05 eV, and any change that r²SCAN found in a larger supercell is added in each. Unless it's noted otherwise, the r²SCAN and rev-vdW-DF2 values are VASP's, shifted by our DFT code's difference from it on single points in r²SCAN. The HSE06 value comes from the same code and supercells as its levels, with no dispersion forces. The rev-vdW-DF2 value comes from single points in VASP on r²SCAN's structures and spins, at each charge within 0.5 eV of the lowest in r²SCAN. HSE06's and rev-vdW-DF2's formation energies haven't been checked against measurements."], "members": [{"member": "GaSb (F-43m)", "r²SCAN+rVV10": 0.17, "HSE06": 0.15, "rev-vdW-DF2": 0.1}, {"member": "GaAlSb2 (P-4m2)", "r²SCAN+rVV10": 0.29, "HSE06": 0.23, "rev-vdW-DF2": 0.22}, {"member": "GaAs (F-43m)", "r²SCAN": 0.32, "HSE06": 0.4, "rev-vdW-DF2": 0.28}, {"member": "Ga7AlAs8 (F-43m)", "r²SCAN": 0.32, "HSE06": 0.38, "rev-vdW-DF2": 0.28}, {"member": "Ga3AlAs4 (P-43m)", "r²SCAN": 0.3, "HSE06": 0.36, "rev-vdW-DF2": 0.26}, {"member": "GaAlAs2 (P-4m2)", "r²SCAN": 0.34, "HSE06": 0.38, "rev-vdW-DF2": 0.3}, {"member": "GaP (F-43m)", "r²SCAN": 0.28, "HSE06": 0.35, "rev-vdW-DF2": 0.21}, {"member": "Ga3AlP4 (P-43m)", "r²SCAN": 0.4, "HSE06": 0.46, "rev-vdW-DF2": 0.33}, {"member": "GaAl3P4 (P-43m)", "note": "It has no larger supercell.", "r²SCAN": 0.65, "HSE06": 0.68, "rev-vdW-DF2": 0.58}, {"member": "GaN (P6_3mc)", "note": "In DD-RSH-CAM a state came from a start with a further trapped hole, which r²SCAN wasn't given.", "r²SCAN": 1.8, "HSE06": 1.84, "rev-vdW-DF2": 1.72}, {"member": "Ga2O3 (C2/m)", "r²SCAN": 2.47, "HSE06": 2.48, "rev-vdW-DF2": 2.41}, {"member": "Ga2O3 (R-3c)", "r²SCAN": 2.18, "HSE06": 2.14, "rev-vdW-DF2": 2.19}, {"member": "GaAl7N8 (Cm)", "r²SCAN": 1.42, "HSE06": 1.41, "rev-vdW-DF2": 1.34}], "agreement": {"margin": 0.1, "all methods": {"on_each_member's_sign": {"agree": 12, "disagree": 0, "too_close_to_tell": 1}, "on_each_pair's_order": {"agree": 58, "disagree": 0, "too_close_to_tell": 20}}, "rev-vdW-DF2 against HSE06": {"on_each_member's_sign": {"agree": 12, "disagree": 0, "too_close_to_tell": 1}, "on_each_pair's_order": {"agree": 58, "disagree": 0, "too_close_to_tell": 20}, "mean_difference": -0.08, "mean_absolute_difference_as_percent_of_the_mean_size": 10.1, "mean_absolute_difference_in_changes_between_members_as_percent_of_their_mean_size": 6.8}, "r²SCAN against HSE06": {"on_each_member's_sign": {"agree": 11, "disagree": 0}, "on_each_pair's_order": {"agree": 41, "disagree": 0, "too_close_to_tell": 14}, "mean_difference": -0.0364, "mean_absolute_difference_as_percent_of_the_mean_size": 4.6, "mean_absolute_difference_in_changes_between_members_as_percent_of_their_mean_size": 4.7}, "r²SCAN+rVV10 against HSE06": {"on_each_member's_sign": {"agree": 2, "disagree": 0}, "on_each_pair's_order": {"agree": 0, "disagree": 0, "too_close_to_tell": 1}, "mean_difference": 0.04, "mean_absolute_difference_as_percent_of_the_mean_size": 21.1, "mean_absolute_difference_in_changes_between_members_as_percent_of_their_mean_size": null}}}]}